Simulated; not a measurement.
{"solid": "CoSi2", "about": "A candidate conductor for atomic layer deposition. It was relaxed from a database's structure, with no shaking. No other forms were searched, so this needn't be the lowest or the usual one.", "method": "Plane-wave PAW DFT, with no Hubbard U or spin–orbit coupling. rev-vdW-DF2 made the structures, and the other functionals are single points on those. Each energy had a search for lower electronic states, and is extrapolated to no smearing. optB88-vdW is close kin to rev-vdW-DF2, so their agreement shows little, and RPBE has no dispersion, which leaves layered and molecular crystals strained or unbound. Every functional's thermal terms come from rev-vdW-DF2's harmonic phonons (by phonopy), at a fixed volume, with no electronic, magnetic or configurational entropy. Melting, sublimation and other changes of phase are ignored.", "lab_check": "Against 26 measured enthalpies of formation of silicides and aluminides, the mean absolute error was 0.032 eV an atom (5.9% of the mean size) in rev-vdW-DF2, 0.046 (8.6%) in r²SCAN+rVV10, 0.049 (9.1%) in optB88-vdW and 0.026 (4.8%) in RPBE. In rev-vdW-DF2, 226 differences between them of over 0.1 eV an atom (0.29 on average) were 15% off, and 100% had the right sign. So rev-vdW-DF2 met our pass mark (0.07 eV an atom and 15%, with differences under 50% off and 85% right in sign). Other solids weren't checked.", "formation_in_eV_an_atom": {"from": "solid Co and solid Si", "static_energy": {"rev-vdW-DF2": -0.441, "r²SCAN+rVV10": -0.422, "optB88-vdW": -0.359, "RPBE": -0.417}, "agreement_on_that": "The methods agree on the sign, and range over 0.08 eV an atom, or 20% of their mean.", "enthalpy_at_298_K": {"rev-vdW-DF2": -0.443, "r²SCAN+rVV10": -0.424, "optB88-vdW": -0.361, "RPBE": -0.419}, "free_energy_at_200_°C": {"rev-vdW-DF2": -0.439, "r²SCAN+rVV10": -0.42, "optB88-vdW": -0.357, "RPBE": -0.414}, "free_energy_at_300_°C": {"rev-vdW-DF2": -0.438, "r²SCAN+rVV10": -0.419, "optB88-vdW": -0.356, "RPBE": -0.413}, "free_energy_at_400_°C": {"rev-vdW-DF2": -0.437, "r²SCAN+rVV10": -0.418, "optB88-vdW": -0.355, "RPBE": -0.413}}, "in_rev-vdW-DF2": {"space_group": "Fm-3m (225)", "volume_in_Å³_an_atom": 12.76, "shortest_distances_in_Å": {"Co–Si": 2.316, "Si–Si": 2.675}, "structure": {"cell": {"a_Å": 3.782, "b_Å": 3.782, "c_Å": 3.782, "alpha": 60.0, "beta": 60.0, "gamma": 60.0}, "fractional_positions": "Co 0.0000 0.0000 0.0000; Si 0.7500 0.7500 0.7500; Si 0.2500 0.2500 0.2500"}, "phonons": {"atoms_in_the_supercell": 81, "highest_in_cm⁻¹_with_no_LO–TO_splitting": 386, "zero_point_energy_in_eV_an_atom": 0.052, "entropy_at_298_K_in_J/K_a_mole_of_formula_units": 63.6}}, "relaxed_in_each_other_functional": {"r²SCAN+rVV10": {"volume_changes_by_percent": -2.3}, "optB88-vdW": {"volume_changes_by_percent": 1.1}, "RPBE": {"volume_changes_by_percent": 2.3}}, "run_times": ["rev-vdW-DF2 relaxation of a crystal (3 atoms): 4 s on 16 vCPUs (AMD EPYC).", "rev-vdW-DF2 single point, with a search for lower electronic states (3 atoms): 6 s on 16 vCPUs (AMD EPYC).", "r²SCAN+rVV10 single point, with a search for lower electronic states (3 atoms): 8 s on 16 vCPUs (AMD EPYC).", "optB88-vdW single point, with a search for lower electronic states (3 atoms): 6 s on 16 vCPUs (AMD EPYC).", "RPBE single point, with a search for lower electronic states (3 atoms): 7 s on 16 vCPUs (AMD EPYC).", "rev-vdW-DF2 forces for phonopy's finite displacements, in the DFT code (81 atoms): 154 s on 16 vCPUs (AMD EPYC).", "r²SCAN+rVV10 relaxation of a crystal (3 atoms): 5 s on 16 vCPUs (AMD EPYC).", "optB88-vdW relaxation of a crystal (3 atoms): 4 s on 16 vCPUs (AMD EPYC).", "RPBE relaxation of a crystal (3 atoms): 4 s on 16 vCPUs (AMD EPYC)."]}